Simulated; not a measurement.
{"material": "amorphous SiO₂/largely crystalline HfO₂ with an oxide layer of 75% Sn and 25% Tm", "family": "dipole layers between amorphous silica and largely crystalline hafnia", "design": {"dopant": "Sn", "codopant": "Tm", "share": 25}, "added_cations_1e14_per_cm2": {"Sn": 5.44, "Tm": 1.81}, "method": "Learned potentials made this structure. NEP89 quenched the two films, and PET-MAD relaxed them, and then, with every mass set to 25 u, melted the middle of the stack at 5000 K, held it at 3200 K for 4.5 ps, cooled it to 1400 K in 9 ps and then to 100 K, and relaxed it. r²SCAN in our DFT code at 500 eV (PAW, Γ point, dipole correction) then relaxed it for up to 12 steps, towards 0.12 eV/Å. Atoms tagged 0 stayed where the potentials put them, and those tagged 2 moved as one body. The undoped stacks' and crystalline oxides' values were calculated beforehand in our DFT code, with the same PAW files. A threshold shift is the vacuum step of a blank, which is the same stack with a layer of HfO₂, less this stack's. The learned potential is poor for open 4f shells, so it melted Lu in place of Tm, and only the DFT relaxation tells the two apart. There Tm is trivalent, with its 4f electrons held in the core, so their levels are left out of the gap.", "check_against_measurements": "This method missed its check: for six elements, differences between mean shifts were 0.32 V off, where 0.25 was allowed and predicting no change gives 0.44. That supports a large change's direction, and not its size. The other quantities are unchecked. No measured shift was compared for Sn. No measured shift was compared for Tm.", "limits": "There is no silicon channel, gate metal or fixed charge, and the layer was put at the interface by hand. The potentials have no explicit long-range electrostatics. PET-MAD's energies favour large dipoles more than r²SCAN's do, so it probably exaggerates differences between layers. The slab's free faces can set its gap. The melt's height is fixed by an assumed volume for each oxide, which the added thickness mostly repeats.", "note": "This is one small glass. Its step scatters from glass to glass by 0.6 to 1.2 V, depending on the layer, so only the mean of many is a prediction. A state's shares are as our DFT code divides it among the atoms, and another division would give other shares.", "caution": "Some of these results are doubtful; see the notes after them.", "zero_of_the_shifts": "The blank only adds HfO₂ to HfO₂, which should shift nothing, yet its vacuum step lies 0.26 ± 0.05 V from that of the stack with no layer, for an unknown cause. So the zero of these shifts is unsure by about that much, and those from the blank were mostly more negative than the measured ones. This layer's mean shift is negative from the blank and positive from the stack with no layer, so the calculation doesn't show which way it moves a threshold.", "threshold_shift_of_all_cells_V": {"mean": -0.07, "standard_error": 0.075, "cells": 117, "mean_from_the_stack_with_no_layer": 0.19}, "r2SCAN": {"vacuum_step_hafnia_less_silica_eV": -1.609, "slab_gap_eV": 3.252, "highest_filled_state_shares": {"Si": 0.0, "O": 0.94, "Hf": 0.05, "Sn": 0.0, "Tm": 0.0}, "lowest_empty_state_shares": {"Si": 0.04, "O": 0.61, "Hf": 0.02, "Sn": 0.32, "Tm": 0.01}, "threshold_shift_V": -0.256, "largest_force_left_eV_per_angstrom": 0.103, "dopants": {"Sn": {"effective_coordination_number": 4.96, "oxygen_bond_angstrom": 2.03, "share_of_its_oxygens_on_Si": 0.58, "share_of_its_oxygens_on_Hf": 0.38}, "Tm": {"effective_coordination_number": 5.69, "oxygen_bond_angstrom": 2.256, "share_of_its_oxygens_on_Si": 0.42, "share_of_its_oxygens_on_Hf": 0.5}}, "Si_O_Si_bridges": 39, "oxygens_on_one_Si": 18, "O_O_bonds": 0}, "structure_from_the_learned_potentials": {"cell_angstrom": [10.5, 10.5, 29.0], "elements": "Si O O O O Si O Si O O O O O O O O Si O O O O Si Si O Si Si Si Si O O O O O O O O O Si O O O Si Si O O O Si O Si Si Si Si O O Si O O O O O O O Si Si O O Si Si O Si O O O O O O O Hf O O O O O O Hf Hf Hf Hf Hf Hf Hf O O Hf Hf Hf Hf Hf Hf Hf Hf Hf Hf O O O O O Hf O O O Hf O O Hf O O O O O O O O O O O O O Hf O O Hf O O O O O Hf O O O O O Sn O O O O O O Tm Sn Sn O O Tm O O O Sn O O Sn O Sn O", "tags": "00000110011001011111111110001000100000011011111001110100100101001111111022111212111212111222212111111221221221112122111222122212221122221112211211111111111111111111111", "positions_angstrom": [[9.438, 1.567, 7.174], [3.667, 6.087, 7.333], [10.252, 8.343, 5.553], [7.912, 2.169, 7.327], [0.241, 3.894, 8.455], [0.413, 7.885, 11.911], [3.811, 3.331, 18.336], [0.986, 3.529, 7.082], [6.335, 0.138, 7.088], [5.565, 7.198, 11.873], [4.013, 2.782, 10.63], [3.45, 8.221, 8.857], [4.907, 9.695, 5.196], [9.985, 0.247, 10.793], [9.073, 8.654, 8.053], [2.192, 5.696, 13.797], [2.676, 2.308, 11.403], [6.25, 1.392, 11.31], [1.092, 5.45, 10.506], [3.152, 10.134, 14.462], [1.992, 7.804, 11.974], [6.179, 7.727, 10.508], [6.293, 10.353, 11.735], [10.158, 6.574, 12.729], [10.278, 4.996, 9.554], [6.342, 1.71, 7.444], [2.511, 9.424, 8.267], [1.383, 8.343, 5.757], [2.969, 0.917, 12.166], [2.467, 2.821, 7.204], [5.47, 8.047, 7.137], [5.261, 2.635, 6.627], [7.822, 10.013, 12.19], [9.355, 0.16, 6.393], [1.267, 4.969, 6.408], [10.402, 2.577, 6.318], [9.43, 6.233, 8.793], [3.481, 10.419, 5.608], [10.253, 1.352, 8.568], [1.741, 10.259, 9.394], [5.452, 6.761, 9.368], [2.72, 5.62, 6.087], [3.928, 0.617, 13.457], [6.868, 3.106, 13.672], [5.972, 2.223, 8.959], [4.135, 7.295, 14.4], [9.402, 10.392, 12.252], [7.583, 8.795, 5.808], [6.082, 9.27, 6.273], [5.647, 2.631, 10.485], [2.795, 6.501, 15.136], [9.13, 7.7, 9.366], [2.229, 6.995, 5.323], [10.247, 9.105, 12.776], [9.071, 9.065, 6.464], [2.196, 9.582, 5.038], [2.159, 3.489, 12.467], [1.453, 8.596, 7.363], [3.56, 4.339, 5.42], [7.766, 7.644, 10.221], [3.37, 10.364, 7.249], [10.321, 8.053, 10.402], [4.518, 7.212, 8.146], [3.714, 2.834, 6.107], [5.884, 9.356, 10.508], [6.27, 3.966, 11.207], [5.545, 7.653, 15.216], [6.392, 4.397, 12.813], [1.398, 2.097, 10.448], [0.597, 0.838, 9.809], [5.241, 10.27, 12.967], [3.457, 1.497, 5.177], [0.299, 9.763, 21.935], [3.803, 1.989, 22.144], [9.302, 8.46, 20.367], [7.502, 0.647, 15.03], [7.475, 5.557, 13.163], [7.302, 0.516, 23.524], [5.569, 3.502, 20.238], [7.298, 9.762, 21.937], [1.629, 5.627, 19.821], [6.863, 6.067, 19.101], [2.053, 3.164, 20.351], [5.55, 6.923, 23.955], [7.481, 4.446, 19.83], [3.801, 0.515, 23.523], [8.81, 1.629, 17.942], [7.09, 9.874, 19.618], [0.422, 8.999, 16.43], [2.05, 8.354, 22.42], [9.05, 3.107, 22.44], [9.048, 4.481, 23.909], [2.051, 1.666, 23.959], [7.651, 9.577, 16.105], [5.55, 8.353, 22.42], [0.294, 10.223, 19.779], [0.318, 3.961, 19.696], [5.466, 2.107, 18.506], [5.568, 7.287, 18.361], [3.536, 4.614, 19.842], [3.662, 9.656, 19.83], [7.299, 5.773, 23.534], [3.799, 5.774, 23.534], [5.553, 8.519, 20.243], [9.049, 6.922, 23.955], [5.548, 9.728, 23.887], [5.313, 0.563, 19.794], [2.048, 4.481, 23.908], [5.551, 3.105, 22.44], [4.186, 1.215, 17.158], [9.051, 3.16, 20.326], [0.2, 1.648, 18.75], [0.3, 5.772, 23.533], [3.31, 5.192, 15.921], [3.798, 4.513, 21.954], [0.301, 0.516, 23.523], [9.287, 8.444, 15.323], [7.291, 3.118, 18.273], [4.093, 6.299, 19.16], [0.299, 4.514, 21.953], [5.55, 4.481, 23.908], [7.3, 4.515, 21.954], [1.902, 8.521, 20.354], [0.3, 1.992, 22.144], [9.053, 9.726, 23.888], [2.049, 6.922, 23.953], [2.24, 0.448, 19.44], [3.8, 7.237, 22.138], [0.299, 7.236, 22.136], [9.05, 8.352, 22.42], [9.692, 1.158, 13.191], [7.183, 8.657, 18.025], [2.052, 3.105, 22.44], [9.051, 1.665, 23.962], [7.3, 7.236, 22.137], [7.302, 1.991, 22.145], [9.396, 10.404, 16.938], [3.988, 8.877, 18.004], [0.241, 7.1, 19.807], [5.553, 1.666, 23.962], [2.051, 9.728, 23.888], [0.346, 8.558, 18.347], [8.833, 0.404, 19.708], [3.795, 9.762, 21.935], [3.68, 9.996, 16.346], [1.782, 2.977, 15.491], [5.469, 9.204, 15.776], [5.602, 6.671, 16.465], [4.23, 2.065, 14.138], [9.939, 3.839, 13.831], [9.721, 5.845, 15.751], [2.12, 2.056, 17.656], [8.713, 6.696, 14.254], [0.31, 4.591, 12.197], [4.794, 4.759, 13.232], [9.443, 4.246, 10.765], [3.656, 6.592, 12.28], [7.037, 7.841, 14.595], [6.982, 0.644, 17.851], [9.474, 5.583, 19.575], [8.464, 2.206, 14.285], [1.721, 10.491, 16.693], [0.68, 3.949, 17.73], [0.134, 4.1, 15.801], [9.22, 2.665, 16.123], [3.279, 3.796, 14.353], [1.89, 7.644, 15.822]]}, "structure_after_r2SCAN": {"cell_angstrom": [10.5, 10.5, 29.0], "elements": "Si O O O O Si O Si O O O O O O O O Si O O O O Si Si O Si Si Si Si O O O O O O O O O Si O O O Si Si O O O Si O Si Si Si Si O O Si O O O O O O O Si Si O O Si Si O Si O O O O O O O Hf O O O O O O Hf Hf Hf Hf Hf Hf Hf O O Hf Hf Hf Hf Hf Hf Hf Hf Hf Hf O O O O O Hf O O O Hf O O Hf O O O O O O O O O O O O O Hf O O Hf O O O O O Hf O O O O O Sn O O O O O O Tm Sn Sn O O Tm O O O Sn O O Sn O Sn O", "tags": "00000110011001011111111110001000100000011011111001110100100101001111111022111212111212111222212111111221221221112122111222122212221122221112211211111111111111111111111", "positions_angstrom": [[9.438, 1.567, 7.174], [3.667, 6.087, 7.333], [10.252, 8.343, 5.553], [7.912, 2.169, 7.327], [0.241, 3.894, 8.455], [0.323, 7.874, 11.938], [3.621, 3.035, 18.108], [0.986, 3.529, 7.082], [6.335, 0.138, 7.088], [5.427, 7.069, 11.828], [3.972, 2.736, 10.575], [3.45, 8.221, 8.857], [4.907, 9.695, 5.196], [9.954, 0.227, 10.786], [9.073, 8.654, 8.053], [1.945, 5.571, 13.509], [2.654, 2.21, 11.346], [6.158, 1.292, 11.31], [1.162, 5.434, 10.507], [2.98, 9.957, 14.29], [1.903, 7.775, 11.967], [6.12, 7.628, 10.512], [6.233, 10.244, 11.71], [10.032, 6.565, 12.702], [10.313, 5.009, 9.557], [6.342, 1.71, 7.444], [2.511, 9.424, 8.267], [1.383, 8.343, 5.757], [2.986, 0.799, 12.041], [2.467, 2.821, 7.204], [5.47, 8.047, 7.137], [5.261, 2.635, 6.627], [7.776, 9.915, 12.118], [9.355, 0.16, 6.393], [1.267, 4.969, 6.408], [10.402, 2.577, 6.318], [9.43, 6.233, 8.793], [3.481, 10.419, 5.608], [10.253, 1.352, 8.568], [1.725, 10.229, 9.399], [5.407, 6.674, 9.353], [2.72, 5.62, 6.087], [3.852, 0.446, 13.381], [6.691, 3.028, 13.718], [5.958, 2.15, 8.96], [3.918, 7.098, 14.165], [9.341, 10.35, 12.225], [7.583, 8.795, 5.808], [6.082, 9.27, 6.273], [5.597, 2.538, 10.47], [2.549, 6.364, 14.842], [9.084, 7.685, 9.362], [2.229, 6.995, 5.323], [10.224, 9.119, 12.804], [9.071, 9.065, 6.464], [2.196, 9.582, 5.038], [2.125, 3.336, 12.439], [1.453, 8.596, 7.363], [3.56, 4.339, 5.42], [7.701, 7.572, 10.189], [3.37, 10.364, 7.249], [10.236, 8.058, 10.431], [4.518, 7.212, 8.146], [3.714, 2.834, 6.107], [5.818, 9.251, 10.486], [6.232, 3.859, 11.181], [5.316, 7.408, 15.014], [6.254, 4.278, 12.782], [1.371, 2.064, 10.404], [0.571, 0.8, 9.801], [5.193, 10.119, 12.942], [3.457, 1.497, 5.177], [0.065, 9.346, 21.728], [3.569, 1.572, 21.937], [9.08, 8.06, 20.166], [7.3, 0.463, 14.933], [7.356, 5.423, 13.064], [7.068, 0.099, 23.317], [5.336, 3.122, 20.051], [7.064, 9.345, 21.73], [1.407, 5.263, 19.667], [6.662, 5.695, 18.816], [1.846, 2.774, 20.132], [5.316, 6.506, 23.748], [7.251, 4.1, 19.622], [3.567, 0.098, 23.316], [8.587, 1.335, 17.839], [6.847, 9.515, 19.442], [0.17, 8.776, 16.256], [1.816, 7.937, 22.213], [8.816, 2.69, 22.233], [8.814, 4.064, 23.702], [1.817, 1.249, 23.752], [7.381, 9.342, 15.959], [5.316, 7.936, 22.213], [0.061, 9.854, 19.605], [0.092, 3.586, 19.544], [5.236, 1.754, 18.331], [5.343, 6.924, 18.144], [3.314, 4.263, 19.645], [3.424, 9.281, 19.626], [7.065, 5.356, 23.327], [3.565, 5.356, 23.327], [5.323, 8.138, 20.029], [8.815, 6.505, 23.748], [5.314, 9.31, 23.68], [5.072, 0.193, 19.623], [1.814, 4.064, 23.702], [5.317, 2.688, 22.234], [3.941, 0.829, 17.054], [8.794, 2.76, 20.098], [-0.024, 1.325, 18.613], [0.066, 5.355, 23.326], [2.987, 5.056, 15.683], [3.564, 4.096, 21.748], [0.067, 0.099, 23.316], [9.045, 8.242, 15.169], [7.041, 2.794, 18.073], [3.89, 5.954, 19.004], [0.065, 4.097, 21.746], [5.316, 4.064, 23.701], [7.066, 4.098, 21.747], [1.671, 8.13, 20.152], [0.066, 1.574, 21.937], [8.819, 9.309, 23.681], [1.815, 6.505, 23.746], [2.0, 0.072, 19.276], [3.566, 6.82, 21.931], [0.065, 6.819, 21.929], [8.816, 7.935, 22.213], [9.549, 1.121, 13.171], [6.938, 8.329, 17.832], [1.818, 2.688, 22.233], [8.817, 1.248, 23.755], [7.066, 6.819, 21.93], [7.068, 1.574, 21.938], [9.161, 10.146, 16.798], [3.7, 8.498, 17.802], [0.019, 6.73, 19.575], [5.319, 1.248, 23.755], [1.817, 9.311, 23.681], [0.125, 8.233, 18.143], [8.606, 0.026, 19.545], [3.561, 9.344, 21.728], [3.394, 9.657, 16.174], [1.645, 2.749, 15.372], [5.218, 8.94, 15.629], [5.342, 6.372, 16.223], [4.154, 1.867, 14.122], [9.848, 3.769, 13.753], [9.581, 5.658, 15.703], [1.904, 1.737, 17.535], [8.56, 6.5, 14.195], [0.332, 4.612, 12.231], [4.647, 4.601, 13.146], [9.49, 4.281, 10.774], [3.458, 6.381, 11.956], [6.834, 7.635, 14.472], [6.764, 0.316, 17.707], [9.239, 5.203, 19.419], [8.251, 2.047, 14.258], [1.467, 10.251, 16.513], [0.526, 3.654, 17.603], [0.0, 3.891, 15.698], [9.06, 2.472, 16.049], [3.162, 3.568, 14.276], [1.687, 7.517, 15.559]]}, "notes_on_the_results": {"known_limit": "Where our DFT code holds a lanthanide's 4f shell in the core, it uses pslibrary's PAW files with an added f projector. That projector was set by agreement with VASP, so a repeat in VASP isn't wholly independent. "}, "run_times": ["melt and quench of 2 cells with the learned potential PET-MAD, 64 runs (167 atoms): 2,134 to 5,450 s each on 4 vCPUs (AMD EPYC, Intel Xeon).", "r²SCAN relaxation in our DFT code, 127 runs (167 atoms): 148 to 1,973 s each on 16 vCPUs (AMD EPYC, Intel Xeon).", "HSE06 single point in our DFT code, 4 runs (167 atoms): 492 to 807 s each on 16 vCPUs (AMD EPYC)."]}